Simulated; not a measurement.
{"formula": "CaCoIr", "space_group": "Imma", "property": "Mössbauer parameters", "of": {"nucleus": "193Ir"}, "method": {"name": "r²SCAN", "program": "dft", "known_error": "These runs use the DFT code's usual PAW data, as the ground state did."}, "notes": ["The hyperfine field rests on the calculated magnetic order, leaves out its orbital and dipolar parts, which can be as large, and isn't given as a value. It has hardly been tested at this nucleus, and may be several times off.", "Spin–orbit coupling is left out, which can move the gradients at and beside Ir. In our tests it moved some heavy elements' by next to nothing, and Bi's in Bi₂Se₃ by over half.", "The gradients are those of the magnetic state, whose order, uneven filling of the orbitals or slight distortion can give a site a gradient or an asymmetry that the structure's symmetry forbids.", "The remaining notes are on the crystal's structure and ground state.", "r²SCAN puts the magnetic metals Cr, Fe and Co too low in energy beside many of their compounds, so one that has been made can seem unstable, most of all where that element is among its competing phases.", "r²SCAN can give a metal moments that are too large, or that the real one lacks, and can choose the wrong order."], "structure": {"cell": {"a": 5.301, "b": 5.379, "c": 7.114}, "sites": [["Ca", "4e", 0, 0.25, 0.627], ["Co", "4c", 0.25, 0.25, 0.25], ["Ir", "4a", 0, 0, 0]], "relaxed_in": "r²SCAN", "starting_structure": "a calculated one from the Alexandria database"}, "values": {"sites": {"Ir": {"isomer_shift_mm_per_s": 1.53, "quadrupole_splitting_mm_per_s": -3.5, "Vzz_1e21_V_per_m2": -22.6, "asymmetry": 0.2, "Vzz_axis": "at 47° to its shortest bond (to Co)", "contact_hyperfine_field_T": null}}}, "ground_state": {"method": "r²SCAN", "program": "dft", "energy_above_hull_meV_per_atom": 37, "magnetic_order": "antiferromagnetic"}, "notes_on_the_results": {"notes": ["The parameters are for atoms at rest. Velocities are for the γ ray of 73 keV. The splitting has the sign of eQVzz, for the ground level's tabulated quadrupole moment Q of +751 mb (Stone, IAEA, INDC(NDS)-0833, 2021).", "At Ir the calculation gives a contact hyperfine field of zero.", "By Löwdin's projections in the DFT code, Ir's d orbitals hold 8.13 electrons, and dxy + dx²−y² − (dxz + dyz)/2 − dz² is +0.31, with z along the axis of Vzz. These counts move charge from anions to cations, so they compare only between sites with like neighbours, and to about 0.03 electron. A positive imbalance makes Vzz more positive, but uneven p orbitals, which aren't counted, often outweigh it.", "The isomer shift is against Ir metal, from the density at the nucleus by a straight line that is fitted to the measured shifts of 7 sites. So few sites make the known error itself unsure, and five of them are complex ions, which we calculated in salts of our own choice."]}, "run_times": {"this_property": ["r²SCAN single point with electric field gradients (6 atoms, 16×16×16 k-mesh, spin-polarised): 3.5 min on 16 vCPUs (Intel Xeon).", "r²SCAN single point with electric field gradients on a coarser k-mesh as a check (6 atoms, 12×12×12 k-mesh, spin-polarised): 5.4 min on 4 vCPUs (Intel Xeon).", "r²SCAN single point (6 atoms, 1,008 k-points, spin-polarised): 50 s on 16 vCPUs (AMD EPYC).", "Together these used 90 vCPU-minutes."]}}